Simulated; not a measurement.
{"series": "decomposition of an adsorbed fragment, as the crystal changes (reaction: SiH₂* → SiH* + H*; face: (001)-2×1; cover of the other sites: none; site: the two atoms of one dimer, bridged)", "what_changes": "the crystal", "about": "These values are gathered from the members' own records, and the series may have further members that aren't given here. A pair of members is compared in the methods that have both. The methods disagree on it if two put it in opposite orders, each by more than any stated margin, and it's otherwise too close to tell if one is within that margin. Signs are counted likewise. A percentage is null where the mean size is within the margin. Agreement between methods doesn't show that they're right.", "quantities": [{"quantity": "the barrier from the lowest earlier minimum on the surface to the saddle, in eV", "methods_and_checks": ["Plane-wave PAW DFT on slabs in the DFT code, with no zero-point terms. A learned potential proposed the structures, r²SCAN+rVV10 converged them, and any other method is a single point on those. This sort of step missed our check against measurements. Against a barrier that we estimated from the measured lifetime of SiH₃ on Si(001) and an assumed prefactor, with zero-point terms added and the lowest of our mechanisms, r²SCAN+rVV10 was 0.34 eV too low (36% of its size). On the same structures the error was 0.34 eV (37%) in HSE06-D3(BJ), 0.53 eV (56%) in rev-vdW-DF2, 0.40 eV (43%) in RPBE. RPBE has no dispersion term, so can put a state that dispersion binds, as it does a large adsorbed molecule, far too high. The methods' agreement is therefore also counted without it."], "members": [{"member": "Ge, bridging the two atoms of one dimer (Ge and Ge)", "r²SCAN+rVV10": 1.35, "HSE06-D3(BJ)": 1.48, "rev-vdW-DF2": 1.17, "RPBE": 1.27}, {"member": "Si, bridging the two atoms of one dimer (Si and Si)", "note": "Its own record lists a doubt.", "r²SCAN+rVV10": 1.1, "HSE06-D3(BJ)": 1.21, "rev-vdW-DF2": 1.02, "RPBE": 1.05}], "agreement": {"margin": 0.03, "all methods but RPBE": {"on_each_member's_sign": {"agree": 2, "disagree": 0}, "on_each_pair's_order": {"agree": 1, "disagree": 0}}, "all methods": {"on_each_member's_sign": {"agree": 2, "disagree": 0}, "on_each_pair's_order": {"agree": 1, "disagree": 0}}, "HSE06-D3(BJ) against r²SCAN+rVV10": {"on_each_member's_sign": {"agree": 2, "disagree": 0}, "on_each_pair's_order": {"agree": 1, "disagree": 0}, "mean_difference": 0.12, "mean_absolute_difference_as_percent_of_the_mean_size": 9.8, "mean_absolute_difference_in_changes_between_members_as_percent_of_their_mean_size": 8.0}, "rev-vdW-DF2 against r²SCAN+rVV10": {"on_each_member's_sign": {"agree": 2, "disagree": 0}, "on_each_pair's_order": {"agree": 1, "disagree": 0}, "mean_difference": -0.13, "mean_absolute_difference_as_percent_of_the_mean_size": 10.6, "mean_absolute_difference_in_changes_between_members_as_percent_of_their_mean_size": 40.0}, "RPBE against r²SCAN+rVV10": {"on_each_member's_sign": {"agree": 2, "disagree": 0}, "on_each_pair's_order": {"agree": 1, "disagree": 0}, "mean_difference": -0.065, "mean_absolute_difference_as_percent_of_the_mean_size": 5.3, "mean_absolute_difference_in_changes_between_members_as_percent_of_their_mean_size": 12.0}}}, {"quantity": "the largest rise on the whole way from the reactants to the products, any desorption included, in eV", "methods_and_checks": ["Plane-wave PAW DFT on slabs in the DFT code, with no zero-point terms. A learned potential proposed the structures, r²SCAN+rVV10 converged them, and any other method is a single point on those. This sort of step missed our check against measurements. Against a barrier that we estimated from the measured lifetime of SiH₃ on Si(001) and an assumed prefactor, with zero-point terms added and the lowest of our mechanisms, r²SCAN+rVV10 was 0.34 eV too low (36% of its size). On the same structures the error was 0.34 eV (37%) in HSE06-D3(BJ), 0.53 eV (56%) in rev-vdW-DF2, 0.40 eV (43%) in RPBE. RPBE has no dispersion term, so can put a state that dispersion binds, as it does a large adsorbed molecule, far too high. The methods' agreement is therefore also counted without it."], "members": [{"member": "Ge, bridging the two atoms of one dimer (Ge and Ge)", "r²SCAN+rVV10": 1.35, "HSE06-D3(BJ)": 1.48, "rev-vdW-DF2": 1.17, "RPBE": 1.27}, {"member": "Si, bridging the two atoms of one dimer (Si and Si)", "note": "Its own record lists a doubt.", "r²SCAN+rVV10": 1.1, "HSE06-D3(BJ)": 1.21, "rev-vdW-DF2": 1.02, "RPBE": 1.05}], "agreement": {"margin": 0.03, "all methods but RPBE": {"on_each_member's_sign": {"agree": 2, "disagree": 0}, "on_each_pair's_order": {"agree": 1, "disagree": 0}}, "all methods": {"on_each_member's_sign": {"agree": 2, "disagree": 0}, "on_each_pair's_order": {"agree": 1, "disagree": 0}}, "HSE06-D3(BJ) against r²SCAN+rVV10": {"on_each_member's_sign": {"agree": 2, "disagree": 0}, "on_each_pair's_order": {"agree": 1, "disagree": 0}, "mean_difference": 0.12, "mean_absolute_difference_as_percent_of_the_mean_size": 9.8, "mean_absolute_difference_in_changes_between_members_as_percent_of_their_mean_size": 8.0}, "rev-vdW-DF2 against r²SCAN+rVV10": {"on_each_member's_sign": {"agree": 2, "disagree": 0}, "on_each_pair's_order": {"agree": 1, "disagree": 0}, "mean_difference": -0.13, "mean_absolute_difference_as_percent_of_the_mean_size": 10.6, "mean_absolute_difference_in_changes_between_members_as_percent_of_their_mean_size": 40.0}, "RPBE against r²SCAN+rVV10": {"on_each_member's_sign": {"agree": 2, "disagree": 0}, "on_each_pair's_order": {"agree": 1, "disagree": 0}, "mean_difference": -0.065, "mean_absolute_difference_as_percent_of_the_mean_size": 5.3, "mean_absolute_difference_in_changes_between_members_as_percent_of_their_mean_size": 12.0}}}, {"quantity": "the reaction energy, in eV", "methods_and_checks": ["Plane-wave PAW DFT on slabs in the DFT code, with no zero-point terms. A learned potential proposed the structures, r²SCAN+rVV10 converged them, and any other method is a single point on those. This sort of step missed our check against measurements. Against a barrier that we estimated from the measured lifetime of SiH₃ on Si(001) and an assumed prefactor, with zero-point terms added and the lowest of our mechanisms, r²SCAN+rVV10 was 0.34 eV too low (36% of its size). On the same structures the error was 0.34 eV (37%) in HSE06-D3(BJ), 0.53 eV (56%) in rev-vdW-DF2, 0.40 eV (43%) in RPBE. RPBE has no dispersion term, so can put a state that dispersion binds, as it does a large adsorbed molecule, far too high. The methods' agreement is therefore also counted without it."], "members": [{"member": "Ge, bridging the two atoms of one dimer (Ge and Ge)", "r²SCAN+rVV10": 0.31, "HSE06-D3(BJ)": 0.32, "rev-vdW-DF2": 0.23, "RPBE": 0.33}, {"member": "Si, bridging the two atoms of one dimer (Si and Si)", "note": "Its own record lists a doubt.", "r²SCAN+rVV10": 0.07, "HSE06-D3(BJ)": 0.14, "rev-vdW-DF2": 0.17, "RPBE": 0.2}], "agreement": {"margin": 0.03, "all methods but RPBE": {"on_each_member's_sign": {"agree": 2, "disagree": 0}, "on_each_pair's_order": {"agree": 1, "disagree": 0}}, "all methods": {"on_each_member's_sign": {"agree": 2, "disagree": 0}, "on_each_pair's_order": {"agree": 1, "disagree": 0}}, "HSE06-D3(BJ) against r²SCAN+rVV10": {"on_each_member's_sign": {"agree": 2, "disagree": 0}, "on_each_pair's_order": {"agree": 1, "disagree": 0}, "mean_difference": 0.04, "mean_absolute_difference_as_percent_of_the_mean_size": 21.1, "mean_absolute_difference_in_changes_between_members_as_percent_of_their_mean_size": 25.0}, "rev-vdW-DF2 against r²SCAN+rVV10": {"on_each_member's_sign": {"agree": 2, "disagree": 0}, "on_each_pair's_order": {"agree": 1, "disagree": 0}, "mean_difference": 0.01, "mean_absolute_difference_as_percent_of_the_mean_size": 47.4, "mean_absolute_difference_in_changes_between_members_as_percent_of_their_mean_size": 75.0}, "RPBE against r²SCAN+rVV10": {"on_each_member's_sign": {"agree": 2, "disagree": 0}, "on_each_pair's_order": {"agree": 1, "disagree": 0}, "mean_difference": 0.075, "mean_absolute_difference_as_percent_of_the_mean_size": 39.5, "mean_absolute_difference_in_changes_between_members_as_percent_of_their_mean_size": 45.8}}}]}